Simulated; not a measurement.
{"formula": "V4AuGaN2", "space_group": "P-6m2", "property": "electric field gradients and quadrupole couplings", "method": {"name": "r²SCAN", "program": "dft", "known_error": "These runs use the DFT code's usual PAW data, as the ground state did."}, "notes": ["The gradients are for atoms at rest. Vzz is the tensor's principal value of largest size. A coupling is the size of eQVzz/h, for the isotope's tabulated quadrupole moment Q (Stone, IAEA, INDC(NDS)-0833, 2021). A site's number counts its element's sites in the structure's order.", "Spin–orbit coupling is left out, which can move the gradients at and beside Au. In our tests it moved some heavy elements' by next to nothing, and Bi's in Bi₂Se₃ by over half.", "The gradients are those of the magnetic state, whose order, uneven filling of the orbitals or slight distortion can give a site a gradient or an asymmetry that the structure's symmetry forbids. Where it makes a site's atoms differ, the largest is given. An NQR line leaves out the hyperfine field of that order, which would split it.", "The remaining notes are on the crystal's structure and ground state.", "r²SCAN can give a metal moments that are too large, or that the real one lacks, and can choose the wrong order."], "caution": "Some of these results are doubtful; see the notes after them.", "structure": {"cell": {"a": 2.946, "c": 12.829}, "sites": [["V", "2g", 0, 0, 0.3363], ["V", "2h", "1/3", "2/3", 0.1741], ["Au", "1a", 0, 0, 0], ["Ga", "1d", "1/3", "2/3", 0.5], ["N", "2i", "2/3", "1/3", 0.2539]], "relaxed_in": "r²SCAN", "starting_structure": "a calculated one from the Open Quantum Materials Database"}, "values": {"sites": {"V1": {"Vzz_1e21_V_per_m2": -0.33, "asymmetry": 0.0, "isotope": "51V", "quadrupole_coupling_size_MHz": 0.41, "highest_NQR_line_MHz": 0.088}, "V2": {"Vzz_1e21_V_per_m2": 0.27, "asymmetry": 0.0, "isotope": "51V", "quadrupole_coupling_size_MHz": 0.339, "highest_NQR_line_MHz": 0.073}, "Au": {"Vzz_1e21_V_per_m2": -18.4, "asymmetry": 0.0, "Vzz_axis": "along c", "isotope": "197Au", "quadrupole_coupling_size_MHz": 244, "highest_NQR_line_MHz": 122}, "Ga": {"Vzz_1e21_V_per_m2": -14.4, "asymmetry": 0.0, "isotope": "69Ga", "quadrupole_coupling_size_MHz": 59.5, "highest_NQR_line_MHz": 29.8}, "N": {"Vzz_1e21_V_per_m2": -0.09, "asymmetry": 0.0, "isotope": "14N", "quadrupole_coupling_size_MHz": 0.044, "highest_NQR_line_MHz": 0.033}}}, "ground_state": {"method": "r²SCAN", "program": "dft", "energy_above_hull_meV_per_atom": 74, "magnetic_order": "ferrimagnetic", "kind_of_order_is_decided_in_this_method": false}, "notes_on_the_results": {"notes": ["By Löwdin's projections in the DFT code, Au's d orbitals hold 9.62 electrons, and dxy + dx²−y² − (dxz + dyz)/2 − dz² is +0.09, with z along the axis of Vzz. These counts move charge from anions to cations, so they compare only between sites with like neighbours, and to about 0.03 electron. A positive imbalance makes Vzz more positive, but uneven p orbitals, which aren't counted, often outweigh it.", "The gradient at Au is less sure than the known error says. Those of linear gold(I) were 11 to 38% too small, and those of square-planar gold(III) up to 1.9 mm/s off, most of all where the measured one is near zero.", "At V1, V2, Ga and N, a coarser mesh of k-points may change the gradient by up to a quarter, or by 0.04 × 10²¹ V/m² where it is small."]}, "run_times": {"this_property": ["r²SCAN single point with electric field gradients (8 atoms, 5,488 k-points, spin-polarised): 3.3 min on 4 vCPUs (Intel Xeon).", "r²SCAN single point with electric field gradients on a coarser k-mesh as a check (8 atoms, 2,420 k-points, spin-polarised): 3.8 min on 4 vCPUs (Intel Xeon).", "r²SCAN single point (8 atoms, 1,156 k-points, spin-polarised): 3.1 min on 4 vCPUs (Intel Xeon).", "Together these used 41 vCPU-minutes."]}}